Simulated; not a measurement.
{"formula": "Hf2ZrCo3", "space_group": "P4/mmm", "property": "relaxed structure and formation energy", "method": {"name": "r²SCAN", "program": "dft", "known_error": "On magnetic metals in our tests, it missed measured formation enthalpies by 0.08 eV per atom and volumes by 2% on average. Its competing phases and elements may have used any of our builds. Put on one zero, their energies agreed within 0.13 meV per atom in nine of ten, but about one magnetic run in fifty ended in another state."}, "notes": ["A learned potential took the relaxation's first steps, and DFT finished it. No distortion of lower symmetry was looked for, except any that an order of spins or orbitals brings, so the crystal may be unstable against one.", "The values with spin–orbit coupling rest on a further run, with no atom moved and the spins started along c. All the others leave it out.", "The hull is built from a list of measured and predicted phases of these elements, in the same method. Most of those were relaxed by a learned potential and then loosely by DFT, which in a few left the potential's cell as it was.", "In our tests the cohesive energies of 22 transition metals missed by 0.4 eV per atom on average, and a compound carries its elements' errors in proportion.", "The states at the Fermi level are averaged over about 0.1 eV.", "A label such as Co1 counts that element's sites, in the structure's order.", "The formation energy is relative to hcp Hf, ω-Zr (lower in r²SCAN than its usual form) and ferromagnetic fcc Co (lower in r²SCAN than its usual form).", "Our list of phases has no other structure of this formula, so none was compared.", "r²SCAN puts the magnetic metals Cr, Fe and Co too low in energy beside many of their compounds, so one that has been made can seem unstable, most of all where that element is among its competing phases. In our tests, the formation energies of CoSb, Co₂P, Zr₂Co, HfCo₂, FeGe, FeSi and Cr₃Si lay about 0.1 to 0.2 eV per atom above measured ones, but those of Pt's alloys with Cr or Fe (CrPt₃, FePt, FePt₃ and Fe₃Pt) lay about as far below.", "r²SCAN can give a metal moments that are too large, or that the real one lacks, and can choose the wrong order."], "structure": {"cell": {"a": 3.182, "c": 9.549}, "sites": [["Hf", "2g", 0, 0, 0.3345], ["Zr", "1a", 0, 0, 0], ["Co", "1d", 0.5, 0.5, 0.5], ["Co", "2h", 0.5, 0.5, 0.1711]], "relaxed_in": "r²SCAN", "before_relaxation": {"source": "a calculated one from the Alexandria database", "space_group": "P4/mmm", "cell": {"a": 3.136, "c": 9.608}, "sites": [["Hf", "2g", 0, 0, 0.3343], ["Zr", "1a", 0, 0, 0], ["Co", "1d", 0.5, 0.5, 0.5], ["Co", "2h", 0.5, 0.5, 0.1763]]}}, "values": {"formation_energy_eV_per_atom": -0.38, "energy_above_hull_meV_per_atom": 1, "cohesive_energy_eV_per_atom": 5.81, "band_gap_eV": 0.0, "states_at_fermi_level_per_eV_per_atom": 0.44, "unenhanced_sommerfeld_coefficient_mJ_per_K2_per_mol_of_atoms": 1.04, "density_g_per_cm3": 10.74, "volume_Å3_per_atom": 16.11, "magnetic_order": "ferromagnetic", "kind_of_order_is_decided_in_this_method": true, "net_moment_μB_per_formula_unit": 2.92, "formation_energy_with_spin_orbit_eV_per_atom": -0.386, "band_gap_with_spin_orbit_eV": 0.0, "states_at_fermi_level_with_spin_orbit_per_eV_per_atom": 0.44, "dimensions_of_bonding": 3, "is_polar": false, "nearest_neighbours_Å": {"Hf–Co": 2.74, "Zr–Co": 2.78}, "neighbours": {"Hf": "8 Co (4 at 2.74 and 4 at 2.75 Å), 5 Hf (1 at 3.16 and 4 at 3.18 Å) and 1 Zr at 3.19 Å", "Zr": "8 Co at 2.78 Å, 4 Zr at 3.18 Å and 2 Hf at 3.19 Å", "Co1": "8 Hf at 2.75 Å and 6 Co (2 at 3.14 and 4 at 3.18 Å)", "Co2": "4 Hf at 2.74 Å, 4 Zr at 2.78 Å and 6 Co (1 at 3.14, 4 at 3.18 and 1 at 3.27 Å)"}, "lowest_mixture_of_other_formulas": [{"formula": "HfCo", "space_group": "Pm-3m", "share_of_atoms": 0.667, "formation_energy_eV_per_atom": -0.412, "structure_is_from": "the Materials Project"}, {"formula": "ZrCo", "space_group": "Pm-3m", "share_of_atoms": 0.333, "formation_energy_eV_per_atom": -0.318, "structure_is_from": "the Materials Project"}], "energy_above_that_mixture_meV_per_atom": 1}, "run_times": {"relaxation_and_ground_state": ["The learned potential PET-OMat, first guess at the structure, which DFT may not use (6 atoms): 7 s on 4 vCPUs (Intel Xeon).", "r²SCAN single point, 19 runs: from 9 s (6 atoms, 324 k-points, light settings) to 50 s (12 atoms, 192 k-points, spin-polarised, light settings) on 4 vCPUs (Intel Xeon), summing to 9.1 min.", "r²SCAN single point, 2 runs (24 atoms, spin-polarised): 35 s (96 k-points, light settings) and 62 s (256 k-points) on 16 vCPUs.", "r²SCAN relaxation, 6 runs (spin-polarised): from 9 s (6 atoms, 392 k-points, 5 steps) to 90 s (24 atoms, 108 k-points, 5 steps) on 16 vCPUs, summing to 3.8 min.", "r²SCAN single point with band energies (6 atoms, 1,024 k-points, bands at 234 k-points, spin-polarised): 17 s on 16 vCPUs (AMD EPYC).", "r²SCAN single point with density of states (6 atoms, 243 k-points, 1,944-point k-mesh for the density of states, spin-polarised): 33 s on 4 vCPUs (Intel Xeon).", "r²SCAN+SOC single point with density of states (6 atoms, 243 k-points, 1,944-point k-mesh for the density of states): 47 s on 16 vCPUs (Intel Xeon).", "Together these used 2.4 vCPU-hours."]}}